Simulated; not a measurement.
{"series": "Core levels after adsorption of GaMe3 on the bare (100) faces of group IV", "what_changes": "the crystal", "about": "These values are gathered from the members' own records, and the series may have further members that aren't given here. A pair of members is compared in the methods that have both. The methods disagree on it if two put it in opposite orders, each by more than any stated margin, and it's otherwise too close to tell if one is within that margin. Signs are counted likewise. A percentage is null where the mean size is within the margin. Agreement between methods doesn't show that they're right.", "quantities": [{"quantity": "Ga 2p3/2 binding energy from the clean face's vacuum level, in eV", "methods_and_checks": ["Plane-wave PAW DFT in VASP 6.6.1, as the difference of total energies with and without a core hole, corrected on a surface for the hole's periodic images. Each functional takes the same structure, which r²SCAN+rVV10 in our DFT code relaxed, mostly from a learned potential's proposal. Each element's binding energies are tied to one measured line, so the functionals' agreement on their size shows little, and it's their changes between members that test them. The runs have a frozen core, and on our test molecules r²SCAN's 2p shifts of Al, Si, P and S were on average 6 to 7% larger than all-electron PySCF's, by up to 0.6 eV, and some metals' were off by as large a share or more. A small shift whose initial- and final-state parts nearly cancel can be off by a larger one. A member with unlike atoms of an element gives the sort that its note names. Unless the quantity names an element, that atom can be of another element from one member to the next, as the one that binds comes first. Outside metals each face has its own zero, its vacuum level, so a change of binding energy between faces includes that of their potentials, and spectra wouldn't show it as it stands. Members can differ in their site and coverage, and their own records have the known errors."], "members": [{"member": "bare Si(100), with buckled dimers (p(2×2))", "note": "2p3/2 of Ga in GaMe3, bonded to 3 C, and to Si of the surface; its sort is unchecked against measurements", "r²SCAN": 1120.14, "HSE06": 1120.09, "PBEsol": 1120.1}, {"member": "bare Ge(100), with buckled dimers (p(2×2))", "note": "2p3/2 of Ga in GaMe3, bonded to 3 C, and to Ge of the surface; its sort is unchecked against measurements", "r²SCAN": 1120.2, "HSE06": 1120.15, "PBEsol": 1120.14}], "agreement": {"margin": 0.1, "all methods": {"on_each_member's_sign": {"agree": 2, "disagree": 0}, "on_each_pair's_order": {"agree": 0, "disagree": 0, "too_close_to_tell": 1}}, "HSE06 against r²SCAN": {"on_each_member's_sign": {"agree": 2, "disagree": 0}, "on_each_pair's_order": {"agree": 0, "disagree": 0, "too_close_to_tell": 1}, "mean_difference": -0.05, "mean_absolute_difference_as_percent_of_the_mean_size": 0.0, "mean_absolute_difference_in_changes_between_members_as_percent_of_their_mean_size": null}, "PBEsol against r²SCAN": {"on_each_member's_sign": {"agree": 2, "disagree": 0}, "on_each_pair's_order": {"agree": 0, "disagree": 0, "too_close_to_tell": 1}, "mean_difference": -0.05, "mean_absolute_difference_as_percent_of_the_mean_size": 0.0, "mean_absolute_difference_in_changes_between_members_as_percent_of_their_mean_size": null}}}, {"quantity": "shift from free GaMe3's Ga bonded to 3 C, in eV", "methods_and_checks": ["Plane-wave PAW DFT in VASP 6.6.1, as the difference of total energies with and without a core hole, corrected on a surface for the hole's periodic images. Each functional takes the same structure, which r²SCAN+rVV10 in our DFT code relaxed, mostly from a learned potential's proposal. Each element's binding energies are tied to one measured line, so the functionals' agreement on their size shows little, and it's their changes between members that test them. The runs have a frozen core, and on our test molecules r²SCAN's 2p shifts of Al, Si, P and S were on average 6 to 7% larger than all-electron PySCF's, by up to 0.6 eV, and some metals' were off by as large a share or more. A small shift whose initial- and final-state parts nearly cancel can be off by a larger one. A member with unlike atoms of an element gives the sort that its note names. Unless the quantity names an element, that atom can be of another element from one member to the next, as the one that binds comes first. Outside metals each face has its own zero, its vacuum level, so a change of binding energy between faces includes that of their potentials, and spectra wouldn't show it as it stands. Members can differ in their site and coverage, and their own records have the known errors."], "members": [{"member": "bare Si(100), with buckled dimers (p(2×2))", "note": "2p3/2 of Ga in GaMe3, bonded to 3 C, and to Si of the surface; counted from free GaMe3's Ga bonded to 3 C; its sort is unchecked against measurements", "r²SCAN": -3.02, "HSE06": -3.07, "PBEsol": -2.98}, {"member": "bare Ge(100), with buckled dimers (p(2×2))", "note": "2p3/2 of Ga in GaMe3, bonded to 3 C, and to Ge of the surface; counted from free GaMe3's Ga bonded to 3 C; its sort is unchecked against measurements", "r²SCAN": -2.96, "HSE06": -3.01, "PBEsol": -2.94}], "agreement": {"margin": 0.1, "all methods": {"on_each_member's_sign": {"agree": 2, "disagree": 0}, "on_each_pair's_order": {"agree": 0, "disagree": 0, "too_close_to_tell": 1}}, "HSE06 against r²SCAN": {"on_each_member's_sign": {"agree": 2, "disagree": 0}, "on_each_pair's_order": {"agree": 0, "disagree": 0, "too_close_to_tell": 1}, "mean_difference": -0.05, "mean_absolute_difference_as_percent_of_the_mean_size": 1.7, "mean_absolute_difference_in_changes_between_members_as_percent_of_their_mean_size": null}, "PBEsol against r²SCAN": {"on_each_member's_sign": {"agree": 2, "disagree": 0}, "on_each_pair's_order": {"agree": 0, "disagree": 0, "too_close_to_tell": 1}, "mean_difference": 0.03, "mean_absolute_difference_as_percent_of_the_mean_size": 1.0, "mean_absolute_difference_in_changes_between_members_as_percent_of_their_mean_size": null}}}, {"quantity": "C 1s binding energy from the clean face's vacuum level, in eV", "methods_and_checks": ["Plane-wave PAW DFT in VASP 6.6.1, as the difference of total energies with and without a core hole, corrected on a surface for the hole's periodic images. Each functional takes the same structure, which r²SCAN+rVV10 in our DFT code relaxed, mostly from a learned potential's proposal. Each element's binding energies are tied to one measured line, so the functionals' agreement on their size shows little, and it's their changes between members that test them. The runs have a frozen core, and on our test molecules r²SCAN's 2p shifts of Al, Si, P and S were on average 6 to 7% larger than all-electron PySCF's, by up to 0.6 eV, and some metals' were off by as large a share or more. A small shift whose initial- and final-state parts nearly cancel can be off by a larger one. A member with unlike atoms of an element gives the sort that its note names. Unless the quantity names an element, that atom can be of another element from one member to the next, as the one that binds comes first. Outside metals each face has its own zero, its vacuum level, so a change of binding energy between faces includes that of their potentials, and spectra wouldn't show it as it stands. Members can differ in their site and coverage, and their own records have the known errors."], "members": [{"member": "bare Si(100), with buckled dimers (p(2×2))", "note": "1s of C in GaMe3, bonded to 3 H and Ga; its sort is unchecked against measurements", "r²SCAN": 287.33, "HSE06": 287.3, "PBEsol": 287.44}, {"member": "bare Ge(100), with buckled dimers (p(2×2))", "note": "1s of C in GaMe3, bonded to 3 H and Ga; its sort is unchecked against measurements", "r²SCAN": 287.39, "HSE06": 287.37, "PBEsol": 287.48}], "agreement": {"margin": 0.1, "all methods": {"on_each_member's_sign": {"agree": 2, "disagree": 0}, "on_each_pair's_order": {"agree": 0, "disagree": 0, "too_close_to_tell": 1}}, "HSE06 against r²SCAN": {"on_each_member's_sign": {"agree": 2, "disagree": 0}, "on_each_pair's_order": {"agree": 0, "disagree": 0, "too_close_to_tell": 1}, "mean_difference": -0.025, "mean_absolute_difference_as_percent_of_the_mean_size": 0.0, "mean_absolute_difference_in_changes_between_members_as_percent_of_their_mean_size": null}, "PBEsol against r²SCAN": {"on_each_member's_sign": {"agree": 2, "disagree": 0}, "on_each_pair's_order": {"agree": 0, "disagree": 0, "too_close_to_tell": 1}, "mean_difference": 0.1, "mean_absolute_difference_as_percent_of_the_mean_size": 0.0, "mean_absolute_difference_in_changes_between_members_as_percent_of_their_mean_size": null}}}, {"quantity": "shift from free GaMe3's C bonded to 3 H and Ga, in eV", "methods_and_checks": ["Plane-wave PAW DFT in VASP 6.6.1, as the difference of total energies with and without a core hole, corrected on a surface for the hole's periodic images. Each functional takes the same structure, which r²SCAN+rVV10 in our DFT code relaxed, mostly from a learned potential's proposal. Each element's binding energies are tied to one measured line, so the functionals' agreement on their size shows little, and it's their changes between members that test them. The runs have a frozen core, and on our test molecules r²SCAN's 2p shifts of Al, Si, P and S were on average 6 to 7% larger than all-electron PySCF's, by up to 0.6 eV, and some metals' were off by as large a share or more. A small shift whose initial- and final-state parts nearly cancel can be off by a larger one. A member with unlike atoms of an element gives the sort that its note names. Unless the quantity names an element, that atom can be of another element from one member to the next, as the one that binds comes first. Outside metals each face has its own zero, its vacuum level, so a change of binding energy between faces includes that of their potentials, and spectra wouldn't show it as it stands. Members can differ in their site and coverage, and their own records have the known errors."], "members": [{"member": "bare Si(100), with buckled dimers (p(2×2))", "note": "1s of C in GaMe3, bonded to 3 H and Ga; counted from free GaMe3's C bonded to 3 H and Ga; its sort is unchecked against measurements", "r²SCAN": -2.24, "HSE06": -2.3, "PBEsol": -2.23}, {"member": "bare Ge(100), with buckled dimers (p(2×2))", "note": "1s of C in GaMe3, bonded to 3 H and Ga; counted from free GaMe3's C bonded to 3 H and Ga; its sort is unchecked against measurements", "r²SCAN": -2.19, "HSE06": -2.22, "PBEsol": -2.2}], "agreement": {"margin": 0.1, "all methods": {"on_each_member's_sign": {"agree": 2, "disagree": 0}, "on_each_pair's_order": {"agree": 0, "disagree": 0, "too_close_to_tell": 1}}, "HSE06 against r²SCAN": {"on_each_member's_sign": {"agree": 2, "disagree": 0}, "on_each_pair's_order": {"agree": 0, "disagree": 0, "too_close_to_tell": 1}, "mean_difference": -0.045, "mean_absolute_difference_as_percent_of_the_mean_size": 2.0, "mean_absolute_difference_in_changes_between_members_as_percent_of_their_mean_size": null}, "PBEsol against r²SCAN": {"on_each_member's_sign": {"agree": 2, "disagree": 0}, "on_each_pair's_order": {"agree": 0, "disagree": 0, "too_close_to_tell": 1}, "mean_difference": 0.0, "mean_absolute_difference_as_percent_of_the_mean_size": 0.5, "mean_absolute_difference_in_changes_between_members_as_percent_of_their_mean_size": null}}}, {"quantity": "shift from the substrate's own line, of a surface atom that the species has changed, in eV", "methods_and_checks": ["Plane-wave PAW DFT in VASP 6.6.1, as the difference of total energies with and without a core hole, corrected on a surface for the hole's periodic images. Each functional takes the same structure, which r²SCAN+rVV10 in our DFT code relaxed, mostly from a learned potential's proposal. Each element's binding energies are tied to one measured line, so the functionals' agreement on their size shows little, and it's their changes between members that test them. The runs have a frozen core, and on our test molecules r²SCAN's 2p shifts of Al, Si, P and S were on average 6 to 7% larger than all-electron PySCF's, by up to 0.6 eV, and some metals' were off by as large a share or more. A small shift whose initial- and final-state parts nearly cancel can be off by a larger one. A member with unlike atoms of an element gives the sort that its note names. Unless the quantity names an element, that atom can be of another element from one member to the next, as the one that binds comes first. Outside metals each face has its own zero, its vacuum level, so a change of binding energy between faces includes that of their potentials, and spectra wouldn't show it as it stands. Members can differ in their site and coverage, and their own records have the known errors."], "members": [{"member": "bare Si(100), with buckled dimers (p(2×2))", "note": "2p3/2 of surface Si bonded to 3 Si, and to Ga of the species; its sort is unchecked against measurements", "r²SCAN": -0.61, "HSE06": -0.6, "PBEsol": -0.51}, {"member": "bare Ge(100), with buckled dimers (p(2×2))", "note": "3d5/2 of surface Ge bonded to 3 Ge, and to Ga of the species; its sort is unchecked against measurements", "r²SCAN": -0.47, "HSE06": -0.42, "PBEsol": -0.42}], "agreement": {"margin": 0.1, "all methods": {"on_each_member's_sign": {"agree": 2, "disagree": 0}, "on_each_pair's_order": {"agree": 0, "disagree": 0, "too_close_to_tell": 1}}, "HSE06 against r²SCAN": {"on_each_member's_sign": {"agree": 2, "disagree": 0}, "on_each_pair's_order": {"agree": 1, "disagree": 0}, "mean_difference": 0.03, "mean_absolute_difference_as_percent_of_the_mean_size": 5.6, "mean_absolute_difference_in_changes_between_members_as_percent_of_their_mean_size": 28.6}, "PBEsol against r²SCAN": {"on_each_member's_sign": {"agree": 2, "disagree": 0}, "on_each_pair's_order": {"agree": 0, "disagree": 0, "too_close_to_tell": 1}, "mean_difference": 0.075, "mean_absolute_difference_as_percent_of_the_mean_size": 13.9, "mean_absolute_difference_in_changes_between_members_as_percent_of_their_mean_size": 35.7}}}]}